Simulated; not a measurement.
{"material": "amorphous Si₆₆La₃₄ oxynitride with 26% N", "nominal_atomic_percent": {"La": 12.98, "N": 16.07, "O": 45.75, "Si": 25.2}, "how_its_cells_were_made": "The learned potential PET-MAD-S 1.6 cooled 6 melts of about 99 atoms (starting temperature 3800 to 4100 K) at 83 to 91 K/ps, with its pressure corrected to DFT's, to 45% of their starting temperature, and then to 300 K in a few ps. VASP, in r²SCAN+rVV10 without spin, then relaxed each glass's atoms and volume at 0 K. Springs kept the hot anions from pairing. So fast a quench leaves more disorder than a real glass has, and the composition may really crystallise or unmix.", "cell": "Number 1 of 6. One cell's values scatter about the glass's.", "atoms_in_the_cell": {"La": 13, "N": 17, "O": 46, "Si": 26}, "structure": {"method": "A learned potential's quench, last relaxed in r²SCAN+rVV10 by our DFT code.", "cubic_cell_side_angstrom": 11.091, "positions_angstrom": {"La": [[1.73, 6.88, 10.3], [10.89, 10.68, 7.64], [9.05, 3.82, 10.65], [10.68, 6.69, 2.29], [4.67, 3.63, 9.09], [7.63, 7.33, 4.84], [4.93, 4.8, 4.05], [4.0, 7.93, 6.6], [1.77, 3.47, 6.58], [1.1, 0.87, 0.11], [2.22, 0.19, 4.24], [6.06, 0.08, 10.55], [9.86, 6.46, 7.89]], "N": [[7.8, 11.0, 1.3], [9.44, 8.94, 9.15], [0.08, 10.13, 4.91], [10.86, 5.16, 9.63], [3.28, 6.81, 4.09], [2.45, 8.03, 1.4], [6.83, 0.95, 5.98], [10.34, 4.21, 6.62], [0.02, 2.48, 8.62], [0.65, 2.27, 4.03], [3.65, 10.2, 10.91], [3.46, 5.11, 0.04], [7.52, 10.53, 7.76], [5.84, 9.34, 5.35], [9.06, 3.45, 4.23], [4.11, 9.3, 2.84], [7.89, 5.25, 6.44]], "O": [[4.78, 6.69, 2.09], [7.54, 3.02, 1.84], [9.47, 0.77, 3.74], [8.25, 1.21, 10.21], [9.37, 9.28, 2.99], [1.48, 10.43, 9.31], [3.07, 8.28, 8.88], [2.17, 4.46, 8.63], [8.48, 9.91, 5.27], [4.17, 0.98, 5.79], [1.06, 5.42, 1.1], [10.16, 1.62, 6.11], [8.18, 6.09, 9.62], [0.24, 8.4, 6.97], [5.69, 2.76, 4.24], [5.27, 1.91, 0.56], [10.13, 1.8, 0.8], [10.17, 10.48, 0.09], [2.96, 3.41, 4.54], [9.3, 4.87, 1.8], [7.99, 8.0, 7.12], [0.71, 7.47, 4.46], [5.62, 6.4, 5.79], [8.42, 2.34, 7.82], [2.33, 3.32, 2.06], [2.05, 10.83, 1.9], [2.07, 5.9, 6.24], [6.0, 1.58, 8.63], [6.67, 3.8, 10.56], [6.8, 9.01, 2.86], [7.25, 5.28, 3.44], [1.1, 5.04, 3.82], [1.5, 3.23, 10.76], [6.72, 8.39, 9.37], [5.29, 4.07, 6.88], [10.94, 7.92, 0.16], [2.39, 9.18, 5.56], [5.81, 6.47, 10.89], [8.52, 8.44, 0.76], [3.28, 2.09, 8.11], [5.5, 0.3, 3.66], [5.88, 6.05, 8.35], [9.61, 6.1, 4.68], [1.83, 0.61, 6.64], [3.87, 10.56, 8.1], [5.38, 4.37, 1.62]], "Si": [[9.95, 2.74, 7.37], [3.08, 9.64, 1.35], [7.21, 1.21, 7.65], [9.17, 4.7, 5.45], [6.73, 6.74, 9.6], [7.95, 8.99, 8.4], [3.35, 0.77, 7.23], [8.26, 4.15, 2.85], [4.83, 5.7, 0.81], [9.67, 10.34, 4.23], [2.16, 4.3, 0.77], [1.67, 3.49, 3.55], [3.54, 7.64, 2.66], [0.82, 8.74, 5.5], [5.59, 1.36, 4.92], [9.75, 8.9, 10.8], [5.53, 9.76, 3.69], [10.11, 2.1, 4.46], [7.08, 10.34, 6.05], [6.3, 5.33, 6.88], [9.03, 0.65, 0.42], [8.07, 9.51, 1.94], [0.79, 3.87, 9.33], [3.02, 9.83, 9.37], [1.84, 6.26, 4.7], [6.21, 3.15, 0.9]]}}, "density": {"method": "The volume that VASP's r²SCAN+rVV10 gave after the learned potential's quench.", "known_error": "It was 4% from the measured density (root mean square) in 45 oxide glasses and dense films.", "g_per_cm3": 4.27}, "thermal_conductivity": {"method": "Calculated by the harmonic theory of Allen and Feldman, in r²SCAN+rVV10 without spin, by our plane-wave PAW DFT code. That relaxed the cell's atoms again at its volume, to 0.003 eV/Å, and found its force constants by perturbation theory, at 500 eV and Γ. They were interpolated to 4×4×4 wavevectors, with the long-ranged forces of the Born charges. A mode's diffusivity sums its couplings to the others by the heat flux, and we gave that sum's delta function a Gaussian's standard deviation of 1.4 meV, which is four spacings of the lower half of the modes. The modes have Bose–Einstein statistics, and the structure is frozen at every temperature. Anharmonicity, the long free paths of sound waves, any electrons' heat and a film's interfaces are left out.", "known_error": "It usually reads low, and it failed its check on films. For about 55 bulk oxide glasses at room temperature, it gave a median 0.8 of the measured value, and 0.65 to 1.1 for eight in ten. About a quarter of those were measured as diffusivities, which we multiplied by our own heat capacities. For 19 oxide and nitride films the median was 0.8 too, but that range was 0.5 to 1.6, and it predicted the changes between one laboratory's films no better than assuming none. In–Zn and In–Ga–Zn oxides read 0.45 to 0.75, and no oxide of Hf or Zr could be checked. Other temperatures are nearly unchecked, and the cold values can be much lower still, as Si₃N₄'s was at 100 K.", "at_300_k_w_per_m_k": 0.721, "along_x_y_and_z_at_300_k_w_per_m_k": [0.702, 0.664, 0.797], "by_temperature_w_per_m_k": {"100 K": 0.352, "150 K": 0.49, "200 K": 0.591, "250 K": 0.665, "300 K": 0.721, "400 K": 0.798, "500 K": 0.845, "600 K": 0.875}}, "dielectric_response": {"method": "Perturbation theory in r²SCAN+rVV10 by our DFT code, on a shifted 2×2×2 mesh, with the ions' part from the harmonic modes at Γ. One soft mode can dominate that part in a cell.", "known_error": "These weren't themselves checked against measurements. In 356 oxide cells both constants were a median 2% above those of a method in VASP, whose static constant erred by about 25% against measured oxides. That one was 1.6 to 1.8 times too high for five of nine films with much La or Zr, and only 0.4 to 0.6 of the four highest measured constants, those of Nb₂O₅, SrTa₂O₆, LaLuO₃ and a bismuth borate.", "electronic_dielectric_constant": 3.52, "static_dielectric_constant": 11.8, "mean_born_charges_e": {"La": 4.03, "N": -2.38, "O": -2.07, "Si": 3.19}}, "run_times": ["r²SCAN+rVV10 relaxation, perturbation theory with a field and Allen–Feldman sums in our DFT code (102 atoms): 411 s on 16 vCPUs (AMD EPYC)."]}